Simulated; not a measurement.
{"formula": "MgZnTe2", "space_group": "P3m1", "property": "Raman spectrum", "method": {"name": "harmonic modes at Γ, from force constants by displacements in r²SCAN+rVV10, and Born charges and Raman tensors by perturbation theory in r²SCAN, with Placzek's formula for a powder's areas at 532 nm and 300 K, off resonance", "program": "The DFT code, with our own scripts for the modes, their symmetries and their areas", "known_error": "In our tests on 40 insulators, half of 110 measured Raman lines were met within 1.4%, and nine in ten within 7%; the line of largest area was the one that is measured strongest in 8 of 10 crystals (whose spectra we took from memory), and no efficiency was set against a measured one."}, "notes": ["Strongest means of largest area. Widths aren't calculated, and a narrow line may stand taller.", "Only a few kinds of bond are examined in naming a mode's motion, so it may also stretch others.", "Stability away from Γ wasn't calculated.", "The values leave out spin–orbit coupling.", "The remaining notes are on the crystal's structure and ground state.", "The gap in r²SCAN+rVV10 is typically 20 to 30% too narrow, by our tests.", "With spin–orbit coupling a gap in r²SCAN+rVV10 is usually too narrow, so it needn't be nearer the real one than the gap without."], "caution": "Some of these results are doubtful; see the notes after them.", "structure": {"cell": {"a": 4.411, "c": 7.3}, "sites": [["Mg", "1a", 0, 0, 0], ["Zn", "1b", "1/3", "2/3", 0.4986], ["Te", "1a", 0, 0, 0.3829], ["Te", "1b", "1/3", "2/3", 0.8605]], "relaxed_in": "r²SCAN+rVV10", "starting_structure": "a calculated one from the Alexandria database"}, "values": {"lines_allowed_by_symmetry": 6, "strongest_line_cm-1": 130, "strongest_line_percent_of_area": 34, "strongest_line_efficiency_1e-9_per_cm_per_sr": 23, "total_efficiency_1e-9_per_cm_per_sr": 68, "lines": [{"frequency_cm-1": 39, "symmetry": "E", "area_percent_of_strongest": null, "kinetic_energy_and_motion": "Te 74%, Zn 17%"}, {"frequency_cm-1": 130, "symmetry": "A1", "area_percent_of_strongest": 100, "kinetic_energy_and_motion": "Te 91%"}, {"frequency_cm-1": 158, "symmetry": "E", "area_percent_of_strongest": 41, "kinetic_energy_and_motion": "Zn 64%, Te 36%; stretches Zn–Te"}, {"frequency_cm-1": 174, "symmetry": "A1", "area_percent_of_strongest": 94, "kinetic_energy_and_motion": "Zn 72%, Te 28%; stretches Zn–Te"}, {"frequency_cm-1": 259, "symmetry": "E", "area_percent_of_strongest": 20, "kinetic_energy_and_motion": "Mg 84%, Te 16%; stretches Mg–Te"}, {"frequency_cm-1": 268, "symmetry": "A1", "area_percent_of_strongest": 42, "kinetic_energy_and_motion": "Mg 92%; stretches Mg–Te"}], "optical_modes_by_where_symmetry_allows_them": {"Raman and infrared": "3A1 + 3E"}, "mean_electronic_permittivity": 6.29}, "ground_state": {"method": "r²SCAN+rVV10", "program": "dft", "energy_above_hull_meV_per_atom": 27, "magnetic_order": "none"}, "notes_on_the_results": {"notes": ["Its lines under 50 cm⁻¹ aren't counted among the strongest, in the shares or in the efficiencies. They lie close to the laser's own line, and their areas go nearly as the inverse square of an unsure frequency. As calculated, and in percent of the strongest line above 50 cm⁻¹, the area is 314 at 39 cm⁻¹.", "The line at 174 cm⁻¹ is 94% as strong as the strongest, so a small error could make them change places.", "In the vibration at 130 cm⁻¹, with the largest move of an atom taken as 0.1 Å, the first-order changes of length include +0.03 to +0.05 Å for Zn–Te (2.64 to 2.68 Å long, and changing most at 2.68) and −0.07 to −0.04 Å for Mg–Te (2.74 to 2.79 Å long, and changing most at 2.79).", "For the three strongest lines above 50 cm⁻¹, the sites with at least 15% of the kinetic energy are: Te1 (56%) and Te2 (35%) in the A1 line at 130 cm⁻¹; Zn (72%) and Te2 (27%) in the A1 line at 174 cm⁻¹; Mg (92%) in the A1 line at 268 cm⁻¹. An element's sites are numbered in the structure's order.", "With a least direct gap of only 1.84 eV in r²SCAN+rVV10, the Raman strengths are rough, and in our test a gap of 1.2 eV gave ZnO the wrong strongest line. They grow fast as a gap narrows, so any error in the gap shows in them, and a laser of 2.33 eV that is near the real gap, or above it, gives other strengths, by resonance.", "Polar modes are given at their transverse frequencies, with only the Raman area that is scattered within about 15 cm⁻¹ of those. Their longitudinal and oblique waves scatter at other frequencies, up to 295 cm⁻¹, and are left out of the lines, the total and the shares.", "The remaining notes are on the crystal's structure and ground state.", "Another structure of this formula, one from Alexandria in space group I-42d, lies 11 meV per atom below the crystal."]}, "run_times": {"this_property": ["r²SCAN+rVV10 finite-difference Γ-point phonons with their ground state (4 atoms, 144 k-points): 16 s on 16 vCPUs (AMD EPYC).", "r²SCAN DFPT permittivity and Born charges with their ground state (4 atoms, 144 k-points, 405-point k-mesh for the density and further k-points of its own for the field's response): 51 s on 4 vCPUs (AMD EPYC).", "r²SCAN DFPT Raman tensors and χ⁽²⁾ with their ground state (4 atoms, 100 k-points, 600-point k-mesh for the density and further k-points of its own for the field's response): 2.2 min on 16 vCPUs (AMD EPYC).", "Together these used 43 vCPU-minutes."]}}